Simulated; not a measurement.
{"molecule": "Mo(CO)2(PF3)", "what": "How dicarbonyl(trifluorophosphine)molybdenum ionises, takes up an electron and breaks into ions, in the gas", "formula": "C2F3MoO2P", "ligands": {"CO": "carbonyl", "PF3": "trifluorophosphine"}, "about": "Each species is calculated as one molecule in vacuum, in its lowest form found. Molecules are chosen to fill series, and some have never been made.", "series": ["The ions of M(CO)2(PF3), in the gas", "The ions of Mo(CO)2L (L neutral), in the gas", "The ions of Mo(CO)ₙ(PF3), in the gas", "The ions of Mo(CO)₃₋ₙ(PF3)ₙ, in the gas", "Ions by the loss of CO from M(CO)2(PF3), in the gas", "Ions by the loss of CO from Mo(CO)2L (L neutral), in the gas", "Ions by the loss of CO from Mo(CO)ₙ(PF3), in the gas", "Ions by the loss of PF3 from M(CO)2(PF3), in the gas", "Ions by the loss of L from Mo(CO)2L (L neutral), in the gas", "Ions by the loss of PF3 from Mo(CO)ₙ(PF3), in the gas"], "method": {"program": "PySCF 2.15.1, with density fitting. Our own code converges most of its orbitals, by direct minimisation, moves the atoms, and does some of its sums in a faster order.", "structures": "Relaxed in ωB97X-D3(BJ) and def2-TZVP (def2-SVP on C and H past 12 atoms), with core potentials beyond Kr, and with diffuse s and p functions for an anion. Differences of its forces gave the harmonic vibrations. Hirshfeld's charges and spins rest on spherical, spin-restricted Hartree–Fock atoms in their ground configurations, with fractional fillings.", "search": "A neutral's shapes, conformers and spins were searched with the learned potential OrbMol-v2, and then with DFT. Each ion was relaxed in its likely spins, first in def2-SVP, from the neutral's structure, from forms that the potential proposed and, with up to 8 atoms, from stretched and bent ones. It's the lowest form that any start reached, even if its bonds changed. Other isomers weren't searched for, and may lie lower.", "energies": "Differences of single points on those structures, with all electrons and scalar relativity (X2C), in x2c-TZVPPall with diffuse s, p and d functions (on H, x2c-TZVPall with a diffuse s). Each electronic state is the lowest found in ωB97X-D3(BJ), and the other methods start from it. Open shells are unrestricted, and so is a singlet where that was found to lower it. The main method is ωB97M-V, whose VV10 term is added after convergence, and B2GP-PLYP is a double hybrid. Each species has the spin that is lowest in ωB97M-V, unless all three other functionals put another lower. PBE0, and r²SCAN more so, tend to spread a hole or an extra electron too widely, which makes such ions too stable. An anion counts only if it holds its electron, in ωB97M-V and at its own structure, since the energy of one that doesn't depends on the basis.", "shared_terms": "Every method's value includes the same spin–orbit shift, from two-component X2C with Boettger's screening, in a split-valence basis, with 30% exact and 70% non-collinear Slater exchange, whose spin part is scaled where a transition metal's spin would otherwise change. In tests that scaling itself lowered a state by up to 0.14 eV (2% of an ionisation energy), and which states had it isn't recorded. The shift can also miss much of a degenerate level's lowering, which matters most in small radicals of heavy metals. Adiabatic values and thresholds are for 0 K, with the same unscaled zero-point energies. Vertical ones have none. An affinity is positive where the anion lies below the neutral.", "neutrals_whose_search_was_refined_in_PBE0-D3(BJ)_in_dft": ["CO", "Mo(CO)2", "PF3"]}, "checks_against_measurements": ["On 24 measured vertical ionisation energies of transition metals' compounds (d⁰ and d¹⁰ halides and oxides, metallocenes and two carbonyls), ωB97M-V is off by a mean of 0.22 eV (2.3%), which passes the limit of 5% that was set beforehand, as do its trends. It had no case like this one, so this counts as unchecked.", "On 23 measured adiabatic ionisation energies of transition metals' compounds (small oxides, carbonyls, Cp compounds and three monofluorides), ωB97M-V is off by a mean of 0.22 eV (2.9%), which passes the limit of 5% that was set beforehand, as do its trends. It had no case like this one, so this counts as unchecked.", "On 36 measured adiabatic electron affinities of transition metals' compounds (mostly oxides and carbonyls, with only two halides), ωB97M-V is off by a mean of 0.20 eV (9.8%), which passes the limit of 12% that was set beforehand, as do its trends. It had no case like this one, so this counts as unchecked.", "On 14 measured vertical detachment energies (two thirds of them of metal halides' closed-shell anions), ωB97M-V is off by a mean of 0.13 eV (2.7%), but that is too few to judge. It gave no value for 1 more. Its mean signed error is -2.0%, and its largest is 0.22 eV. Its differences between related molecules are 17% off, and 5 of the 5 that are clearly not zero have the right sign. The other methods' mean errors are PBE0-D3(BJ) 11.1% on 14, r²SCAN-D4 15.0% on 14, B2GP-PLYP-D3(BJ) 5.4% on 14, CCSD(T) 1.2% on 14.", "On 16 measured thresholds of dissociative ionisation (of halomethanes, three hydrides and three carbonyls), ωB97M-V is off by a mean of 0.25 eV (2.1%), which passes the limit of 3% that was set beforehand, as do its trends. It had no case like this one, so this counts as unchecked.", "Vertical affinities and the other thresholds have no check of their own."], "check_of_the_search": "120 of these molecules, of up to 25 atoms, were drawn at random and calculated again from other starts, with twice the search. Of 63 main-group ones, 59 kept their ionisation energies and adiabatic affinity within 0.05 eV (about 0.5% of an ionisation energy), and in 1 a value changed by over 0.2 eV or only one search found the ion. Of 57 with a transition metal, 54 kept their ionisation energies and adiabatic affinity within 0.05 eV (about 0.5% of an ionisation energy), and in none a value changed by over 0.2 eV or only one search found the ion.", "check_in_a_second_code": "Psi4 1.11 repeated ωB97M-V's single points for 56 small molecules drawn at random, from its own first guess and with no search for the electronic state. Of 99 adiabatic ionisation energies and affinities, 88 agree within 0.02 eV (about 0.2% of an ionisation energy, or 1% of an affinity), and 9 differ by over 0.1 eV. In 8 of those Psi4's total energies are the higher, as they would be if it stopped in a higher state. The median difference is 0.3 meV. ", "doubts": ["Some of these results are doubtful; see the notes after them."], "ionisation": {"vertical_ionisation_energy": {"eV": {"ωB97M-V": 8.22, "PBE0-D3(BJ)": 8.41, "r²SCAN-D4": 8.42, "B2GP-PLYP-D3(BJ)": 8.6}, "agreement": "They agree on its sign, and span 0.38 eV (5% of ωB97M-V's).", "of_which_eV": {"spin–orbit": -0.01}}, "adiabatic_ionisation_energy": {"eV": {"ωB97M-V": 7.79, "PBE0-D3(BJ)": 8.06, "r²SCAN-D4": 8.13, "B2GP-PLYP-D3(BJ)": 8.27}, "agreement": "They agree on its sign, and span 0.48 eV (6% of ωB97M-V's).", "of_which_eV": {"zero-point": -0.01, "spin–orbit": 0.0}}, "the_ion's_relaxation_from_the_neutral's_structure_in_ωB97M-V_eV": -0.43, "the_orbital_that_is_emptied_in_ωB97M-V": {"percent_on": {"Mo 4d": 71, "O 2p": 17, "C 2p": 8}, "rms_radius_Å": 1.7, "without_that_electron_it_is_a": "doublet"}}, "attachment": {"vertical_electron_affinity": {"eV": {"ωB97M-V": 1.17, "PBE0-D3(BJ)": 1.33, "r²SCAN-D4": 1.36, "B2GP-PLYP-D3(BJ)": 1.35}, "agreement": "They agree on its sign, and span 0.19 eV (16% of ωB97M-V's).", "of_which_eV": {"spin–orbit": 0.01}}, "adiabatic_electron_affinity": {"eV": {"ωB97M-V": 1.27, "PBE0-D3(BJ)": 1.43, "r²SCAN-D4": 1.5, "B2GP-PLYP-D3(BJ)": 1.48}, "agreement": "They agree on its sign, and span 0.23 eV (18% of ωB97M-V's).", "of_which_eV": {"zero-point": 0.02, "spin–orbit": 0.01}}, "anion's_vertical_detachment_energy": {"eV": {"ωB97M-V": 1.35, "PBE0-D3(BJ)": 1.51, "r²SCAN-D4": 1.54, "B2GP-PLYP-D3(BJ)": 1.53}, "agreement": "They agree on its sign, and span 0.19 eV (14% of ωB97M-V's).", "of_which_eV": {"spin–orbit": 0.01}}, "the_ion's_relaxation_from_the_neutral's_structure_in_ωB97M-V_eV": -0.08, "the_extra_electron's_orbital_in_the_relaxed_anion_in_ωB97M-V": {"percent_on": {"Mo 5s": 46, "Mo 4d": 13, "C 2p": 10, "P 3s": 6, "beyond the free atoms' filled and partly filled shells": 18}, "rms_radius_Å": 2.2, "without_that_electron_it_is_a": "singlet"}}, "breaking": {"a_threshold_is": "The least energy that an electron has to bring, for two parts at rest in their lowest forms. An ion can appear later than that, since no barrier or rate of breaking is calculated, and attachment happens only at the molecule's resonances, which aren't calculated either. A negative threshold means that the step gives out energy. To break a bond into neutrals or an ion pair, an electron usually has to excite the molecule first, which can take several eV more than the energy given. Only the breaks that are listed were calculated, and another, such as one within a ligand or the loss of H2 or HX, may need less.", "breaks": [{"parts": [{"species": "Mo(CO)(PF3)", "name": "carbonyl(trifluorophosphine)molybdenum", "spins": {"Mo(CO)(PF3)": "triplet", "Mo(CO)(PF3)⁺": "sextet", "Mo(CO)(PF3)⁻": "doublet"}, "in_ωB97M-V_eV": {"adiabatic ionisation energy": 6.67, "adiabatic electron affinity": 1.37}}, {"species": "CO", "name": "carbon monoxide", "spins": {"CO": "singlet", "CO⁺": "doublet"}, "in_ωB97M-V_eV": {"adiabatic ionisation energy": 14.21}, "notes": ["No form of CO⁻ was found that holds its electron and lies less than 1 eV above CO, in ωB97X-D3(BJ) and without zero-point energy."]}], "thresholds": [{"bond dissociation energy at 0 K": "Mo(CO)2(PF3) → Mo(CO)(PF3) + CO", "eV": {"ωB97M-V": 2.46, "PBE0-D3(BJ)": 2.81, "r²SCAN-D4": 2.9, "B2GP-PLYP-D3(BJ)": 2.89}, "agreement": "They agree on its sign, and span 0.44 eV (18% of ωB97M-V's).", "of_which_eV": {"zero-point": -0.12, "spin–orbit": 0.0}}, {"dissociative ionisation": "e⁻ + Mo(CO)2(PF3) → Mo(CO)(PF3)⁺ + CO + 2 e⁻", "eV": {"ωB97M-V": 9.13, "PBE0-D3(BJ)": 9.75, "r²SCAN-D4": 10.06, "B2GP-PLYP-D3(BJ)": 9.97}, "agreement": "They agree on its sign, and span 0.93 eV (10% of ωB97M-V's).", "of_which_eV": {"zero-point": -0.14, "spin–orbit": 0.0}, "dissociation_energy_of_Mo(CO)2(PF3)⁺_into_these_in_ωB97M-V_eV": 1.34}, {"dissociative ionisation": "e⁻ + Mo(CO)2(PF3) → Mo(CO)(PF3) + CO⁺ + 2 e⁻", "eV": {"ωB97M-V": 16.67, "PBE0-D3(BJ)": 16.78, "r²SCAN-D4": 16.74, "B2GP-PLYP-D3(BJ)": 16.92}, "agreement": "They agree on its sign, and span 0.25 eV (1% of ωB97M-V's).", "of_which_eV": {"zero-point": -0.11, "spin–orbit": 0.0}, "dissociation_energy_of_Mo(CO)2(PF3)⁺_into_these_in_ωB97M-V_eV": 8.89}, {"dissociative attachment": "e⁻ + Mo(CO)2(PF3) → Mo(CO)(PF3)⁻ + CO", "eV": {"ωB97M-V": 1.09, "PBE0-D3(BJ)": 1.29, "r²SCAN-D4": 1.3, "B2GP-PLYP-D3(BJ)": 1.29}, "agreement": "They agree on its sign, and span 0.21 eV (19% of ωB97M-V's).", "of_which_eV": {"zero-point": -0.14, "spin–orbit": -0.01}, "dissociation_energy_of_Mo(CO)2(PF3)⁻_into_these_in_ωB97M-V_eV": 2.36}, {"ion pair": "e⁻ + Mo(CO)2(PF3) → Mo(CO)(PF3)⁻ + CO⁺ + e⁻", "eV": {"ωB97M-V": 15.31, "PBE0-D3(BJ)": 15.27, "r²SCAN-D4": 15.13, "B2GP-PLYP-D3(BJ)": 15.31}, "agreement": "They agree on its sign, and span 0.18 eV (1% of ωB97M-V's).", "of_which_eV": {"zero-point": -0.13, "spin–orbit": -0.01}}]}, {"parts": [{"species": "Mo(CO)2", "name": "dicarbonylmolybdenum", "spins": {"Mo(CO)2": "triplet", "Mo(CO)2⁺": "sextet", "Mo(CO)2⁻": "doublet"}, "in_ωB97M-V_eV": {"adiabatic ionisation energy": 6.62, "adiabatic electron affinity": 1.09}}, {"species": "PF3", "name": "phosphorus trifluoride", "spins": {"PF3": "singlet", "PF3⁺": "doublet", "PF3⁻": "doublet"}, "in_ωB97M-V_eV": {"adiabatic ionisation energy": 11.4, "adiabatic electron affinity": -0.36}}], "thresholds": [{"bond dissociation energy at 0 K": "Mo(CO)2(PF3) → Mo(CO)2 + PF3", "eV": {"ωB97M-V": 2.31, "PBE0-D3(BJ)": 2.49, "r²SCAN-D4": 2.53, "B2GP-PLYP-D3(BJ)": 2.69}, "agreement": "They agree on its sign, and span 0.38 eV (16% of ωB97M-V's).", "of_which_eV": {"zero-point": -0.09, "spin–orbit": 0.0}}, {"dissociative ionisation": "e⁻ + Mo(CO)2(PF3) → Mo(CO)2⁺ + PF3 + 2 e⁻", "eV": {"ωB97M-V": 8.94, "PBE0-D3(BJ)": 9.57, "r²SCAN-D4": 9.85, "B2GP-PLYP-D3(BJ)": 9.81}, "agreement": "They agree on its sign, and span 0.91 eV (10% of ωB97M-V's).", "of_which_eV": {"zero-point": -0.13, "spin–orbit": 0.0}, "dissociation_energy_of_Mo(CO)2(PF3)⁺_into_these_in_ωB97M-V_eV": 1.15}, {"dissociative ionisation": "e⁻ + Mo(CO)2(PF3) → Mo(CO)2 + PF3⁺ + 2 e⁻", "eV": {"ωB97M-V": 13.71, "PBE0-D3(BJ)": 13.67, "r²SCAN-D4": 13.55, "B2GP-PLYP-D3(BJ)": 13.94}, "agreement": "They agree on its sign, and span 0.39 eV (3% of ωB97M-V's).", "of_which_eV": {"zero-point": -0.06, "spin–orbit": 0.0}, "dissociation_energy_of_Mo(CO)2(PF3)⁺_into_these_in_ωB97M-V_eV": 5.93}, {"dissociative attachment": "e⁻ + Mo(CO)2(PF3) → Mo(CO)2⁻ + PF3", "eV": {"ωB97M-V": 1.22, "PBE0-D3(BJ)": 1.22, "r²SCAN-D4": 1.14, "B2GP-PLYP-D3(BJ)": 1.34}, "agreement": "They agree on its sign, and span 0.20 eV (16% of ωB97M-V's).", "of_which_eV": {"zero-point": -0.1, "spin–orbit": -0.01}, "dissociation_energy_of_Mo(CO)2(PF3)⁻_into_these_in_ωB97M-V_eV": 2.5}, {"dissociative attachment": "e⁻ + Mo(CO)2(PF3) → Mo(CO)2 + PF3⁻", "eV": {"ωB97M-V": 2.68, "PBE0-D3(BJ)": 2.7, "r²SCAN-D4": 2.7, "B2GP-PLYP-D3(BJ)": 3.03}, "agreement": "They agree on its sign, and span 0.35 eV (13% of ωB97M-V's).", "of_which_eV": {"zero-point": -0.18, "spin–orbit": 0.0}, "dissociation_energy_of_Mo(CO)2(PF3)⁻_into_these_in_ωB97M-V_eV": 3.95}, {"ion pair": "e⁻ + Mo(CO)2(PF3) → Mo(CO)2⁺ + PF3⁻ + e⁻", "eV": {"ωB97M-V": 9.3, "PBE0-D3(BJ)": 9.77, "r²SCAN-D4": 10.02, "B2GP-PLYP-D3(BJ)": 10.15}, "agreement": "They agree on its sign, and span 0.85 eV (9% of ωB97M-V's).", "of_which_eV": {"zero-point": -0.21, "spin–orbit": 0.0}}]}], "notes": ["In ωB97M-V the lowest dissociative ionisation here is e⁻ + Mo(CO)2(PF3) → Mo(CO)2⁺ + PF3 + 2 e⁻, at 8.94 eV. It's the lowest in the other methods too.", "In ωB97M-V the lowest dissociative attachment here is e⁻ + Mo(CO)2(PF3) → Mo(CO)(PF3)⁻ + CO, at 1.09 eV. Another is lower in PBE0-D3(BJ) and r²SCAN-D4."]}, "structures": [{"species": "Mo(CO)2(PF3)", "spin": "singlet", "spins_relaxed": ["singlet", "triplet", "quintet"], "starts_relaxed": {"by the learned potential": 42, "by DFT": 6}, "in_ωB97X-D3(BJ)": {"parts": [{"part": "Mo", "count": 1, "Hirshfeld_charge_e": 0.43}, {"part": "CO", "count": 2, "distances_Å": {"Mo–C": 1.906}, "Hirshfeld_charge_e": -0.18}, {"part": "PF3", "count": 1, "distances_Å": {"Mo–P": 2.194}, "Hirshfeld_charge_e": -0.08}], "angles_degrees": {"C–Mo–C": [87], "C–Mo–P": [85]}, "zero_point_energy_eV": 0.763, "atoms_Å": "Mo 0.000 0.000 0.000; C -0.624 1.063 1.453; O -1.035 1.695 2.326; C -1.565 -1.058 0.253; O -2.526 -1.674 0.420; F -1.719 0.810 -2.687; P -1.285 1.273 -1.242; F -2.716 1.662 -0.734; F -0.827 2.728 -1.649"}}, {"species": "Mo(CO)2(PF3)⁺", "spin": "doublet", "⟨S²⟩_in_ωB97M-V": 0.75, "spins_relaxed": ["doublet", "quartet"], "electronic_energies_of_other_low_spins_over_this_one_eV": {"quartet": {"ωB97M-V": 0.18, "PBE0-D3(BJ)": 0.3, "r²SCAN-D4": 0.45, "B2GP-PLYP-D3(BJ)": 0.37}}, "starts_relaxed": {"by the learned potential": 40, "by DFT": 5}, "in_ωB97X-D3(BJ)": {"parts": [{"part": "Mo", "count": 1, "Hirshfeld_charge_e": 0.68, "Hirshfeld_spin": 0.78}, {"part": "CO", "count": 2, "distances_Å": {"Mo–C": 1.984}, "Hirshfeld_charge_e": 0.06, "Hirshfeld_spin": 0.09}, {"part": "PF3", "count": 1, "distances_Å": {"Mo–P": 2.278}, "Hirshfeld_charge_e": 0.2, "Hirshfeld_spin": 0.05}], "angles_degrees": {"C–Mo–C": [95], "C–Mo–P": [81]}, "zero_point_energy_eV": 0.75, "atoms_Å": "Mo 0.000 0.000 0.000; C -0.561 1.283 1.405; O -0.903 2.016 2.195; C -1.646 -1.097 0.117; O -2.598 -1.705 0.183; F -1.691 0.839 -2.699; P -1.369 1.310 -1.264; F -2.788 1.553 -0.714; F -0.922 2.762 -1.545"}}, {"species": "Mo(CO)2(PF3)⁻", "spin": "doublet", "⟨S²⟩_in_ωB97M-V": 0.76, "spins_relaxed": ["doublet", "quartet"], "starts_relaxed": {"by the learned potential": 36, "by DFT": 5}, "in_ωB97X-D3(BJ)": {"parts": [{"part": "Mo", "count": 1, "Hirshfeld_charge_e": -0.14, "Hirshfeld_spin": 0.92}, {"part": "CO", "count": 2, "distances_Å": {"Mo–C": 1.899}, "Hirshfeld_charge_e": -0.3, "Hirshfeld_spin": 0.03}, {"part": "PF3", "count": 1, "distances_Å": {"Mo–P": 2.188}, "Hirshfeld_charge_e": -0.26, "Hirshfeld_spin": 0.02}], "angles_degrees": {"C–Mo–C": [85], "C–Mo–P": [83]}, "zero_point_energy_eV": 0.742, "atoms_Å": "Mo 0.000 0.000 0.000; C -0.926 1.089 1.250; O -1.500 1.740 2.030; C -1.463 -1.196 0.193; O -2.360 -1.927 0.335; F -1.558 0.391 -2.921; P -1.316 0.979 -1.448; F -2.862 1.215 -1.157; F -1.064 2.477 -1.965"}}], "notes_on_the_results": {"doubts": ["ωB97M-V lies 0.63 eV outside the other functionals' range for e⁻ + Mo(CO)2(PF3) → Mo(CO)2⁺ + PF3 + 2 e⁻ (and over 0.3 eV for 3 more thresholds), so the main value is unsure. In smaller compounds of transition metals where it did so, CCSD(T) usually lay towards the others.", "The singlet of Mo(CO)(PF3) lies too close to its triplet to be sure of its spin.", "The quartet of Mo(CO)(PF3)⁺ lies too close to its sextet to be sure of its spin.", "The singlet of Mo(CO)2 lies too close to its triplet to be sure of its spin."]}, "run_times": ["search over shapes, conformers and spins, with the learned potential OrbMol-v2, 2 runs (7 to 9 atoms): 32 to 35 s each on 4 vCPUs (AMD EPYC).", "ωB97X-D3(BJ) relaxations of a neutral species, with its vibrations, and its single points in four functionals and with spin–orbit coupling, and its ions at that structure, its Hartree–Fock orbitals and its dipole in small fields, in PySCF, 2 runs (7 to 9 atoms): 2,164 to 2,476 s each on 8 vCPUs (AMD EPYC).", "search over the ions' shapes, conformers and spins, with the learned potential OrbMol-v2, 4 runs (4 to 9 atoms): 19 to 58 s each on 4 vCPUs (AMD EPYC).", "ωB97X-D3(BJ) relaxations of a cation, with its vibrations, and its single points in four functionals and with spin–orbit coupling, in PySCF, 2 runs (7 to 9 atoms): 1,969 to 3,249 s each on 8 vCPUs (Intel Xeon).", "ωB97X-D3(BJ) relaxations of an anion, with its vibrations, and its single points in four functionals and with spin–orbit coupling, in PySCF, 2 runs (7 to 9 atoms): 2,842 to 2,857 s each on 8 vCPUs (AMD EPYC, Intel Xeon).", "ωB97X-D3(BJ) relaxations of a neutral species, with its vibrations, and its single points in four functionals and with spin–orbit coupling, and its ions at that structure, its Hartree–Fock orbitals and its dipole in small fields, in PySCF, 3 runs (2 to 5 atoms): 21 to 993 s each on 4 vCPUs (AMD EPYC).", "ωB97X-D3(BJ) relaxations of a cation, with its vibrations, and its single points in four functionals and with spin–orbit coupling, in PySCF, 3 runs (2 to 5 atoms): 26 to 867 s each on 4 vCPUs (AMD EPYC, Intel Xeon).", "ωB97X-D3(BJ) relaxations of an anion, in PySCF (2 atoms): 14 s on 4 vCPUs (AMD EPYC).", "ωB97X-D3(BJ) relaxations of an anion, with its vibrations, and its single points in four functionals and with spin–orbit coupling, in PySCF, 2 runs (4 to 5 atoms): 226 to 1,333 s each on 4 vCPUs (AMD EPYC)."]}